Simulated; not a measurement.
{"formula": "Sr3Mg2Ag7", "space_group": "R-3m", "property": "orbital make-up of the electronic states", "method": {"name": "r²SCAN, with Löwdin's projections of the states", "program": "our DFT code", "known_error": "In our tests on 61 crystals, our DFT code and VASP agreed within 0.05 eV on a centre and 1 point on a share nine times in ten, but another choice of orbitals often changes a share by 10 to 60% of itself, and typically moves a centre by 0.1 eV, or by 0.3 for an early metal's d and 0.7 for a metal's p."}, "notes": ["Our DFT code projects the states on free atoms' orbitals, made orthogonal by Löwdin's method, and our own script averages over energy, so counts and shares are approximate.", "A shell's centre is the mean energy of the middle 80% of its filled states, over all its element's atoms, and its marks are the means around their 10% and 90% points. Its count includes its share of the bonds, so a formally empty shell has one too.", "Energies are from the Fermi level, and states are counted down to −12 eV. A shell may have gaps between its marks, so its centre is a mean and needn't be a level. Weight in a distant band can pull a mark far out, and the centre too.", "Densities of states are of both spins, and are converged to about 5%, except beside narrow peaks and in dips. Those at the Fermi level are averaged over about 0.1 eV, so beside a steep edge they take in its tail.", "The empty d shell of Sr is projected on for the shares, and not for the counts.", "The d shell of Sr is wide enough to take in part of the neighbours' states, so its weight at the Fermi level can be too high."], "caution": "Some of these results are doubtful; see the notes after them.", "values": {"filled_shells": {"Ag 4d": {"electrons_per_atom": 9.9, "centre_eV": -4.96, "lower_mark_eV": -5.8, "upper_mark_eV": -4.1}}, "states_at_the_fermi_level_per_eV_per_atom": 0.5, "mean_states_per_eV_per_atom_in_ranges_from_the_fermi_level": {"−1.5 to 0 eV": 0.36, "−0.3 to 0 eV": 0.48, "0 to 0.3 eV": 0.47, "0 to 1.5 eV": 0.49}, "shares_at_the_fermi_level_percent": {"Sr 4d": 42, "Ag 4d": 5, "the rest": 52}, "states_at_the_fermi_level_per_eV_per_atom_of_its_element": {"Sr 4d": 0.84, "Ag 4d": 0.046}}, "structure": {"cell": {"a": 5.949, "c": 27.469}, "sites": [["Sr", "3a", 0, 0, 0], ["Sr", "6c", 0, 0, 0.1411], ["Mg", "6c", 0, 0, 0.3321], ["Ag", "3b", 0, 0, 0.5], ["Ag", "18h", 0.1663, 0.8337, 0.415]], "relaxed_in": "r²SCAN", "starting_structure": "a calculated one from the Alexandria database"}, "ground_state": {"method": "r²SCAN", "program": "our DFT code", "energy_above_hull_meV_per_atom": 48, "magnetic_order": "none"}, "notes_on_the_results": {"notes": ["Within 1.5 eV of the Fermi level the density of states, per eV and atom and averaged over about 0.1 eV, is highest (0.63) at +0.55 eV. Within 1.5 eV of the Fermi level it is lowest (0.28) at −0.35 eV.", "The rest of the states lies in shells that aren't named, such as most elements' outer s, or in no orbital, as between the atoms. At the Fermi level it is so large that the named shells are a poor description. Most metals' empty p shells aren't projected on, so their neighbours' counts and shares take in part of that weight."]}, "run_times": {"this_property": ["Our DFT code, r²SCAN single point with density of states, 2 runs (12 atoms, 7×7×7 k-mesh, 13×13×13 k-mesh for the density of states): 26 to 39 s each on 16 vCPUs (AMD EPYC).", "Of these, the runs added for the analysis of the shells (methods run: r²SCAN) used 10 vCPU-minutes.", "Of these, the runs added for the analysis of the Fermi level (methods run: r²SCAN) used 6.9 vCPU-minutes.", "A calculation may also rest on runs that weren't added for it."]}}